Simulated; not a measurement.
{"formula": "Ba2MgAs2", "space_group": "Cmc2_1", "property": "Seebeck coefficient against doping and temperature", "of": {"carriers": "electrons"}, "method": {"name": "Boltzmann equation at a constant relaxation time, on HSE06's bands with spin–orbit coupling, as our own script fitted them to its levels and r²SCAN's", "program": "The DFT code and BoltzTraP2 26.3.1", "known_error": "In our only tests with gaps over 1 eV in r²SCAN, on three oxides and TiCoSb, whose gaps reach 2.2 eV, it fell short of all 14 measured coefficients, typically by a third. Our checks add no k-points between the lines that a note describes, so a value can occasionally be off by several times what they show, above all where many bands cross near an edge, as in a supercell."}, "notes": ["Each mass is that of one parabolic band with as many electrons and the same conductivity or Seebeck coefficient.", "The values without an axis are for grains of all orientations side by side.", "While one sign of carrier conducts, the coefficient depends on how the relaxation time changes with energy, and not on its length. The second set of values has scattering in proportion to the density of states, which in doped crystals missed measurements by more, nearly always falling short, and sometimes had the wrong sign.", "Doping only moves the Fermi level in the static crystal's bands, which is crude at 10²¹ per cm³. Phonon drag and polarons are left out, and whether the crystal can be so doped or so heated isn't calculated.", "The remaining notes are on the crystal's structure and ground state.", "The gap in r²SCAN+rVV10 is typically 20 to 30% too narrow, by our tests."], "caution": "Some of these results are doubtful; see the notes after them.", "values": {"net_doping_per_cm3": [1e+18, 1e+19, 1e+20, 1e+21], "seebeck_coefficient_microvolt_per_K": {"300 K": [-409, -219, -80, -32], "600 K": [-510, -314, -142, -61], "900 K": [-574, -377, -195, -86]}, "seebeck_coefficient_with_scattering_by_density_of_states_microvolt_per_K": {"300 K": [-356, -169, -35, -3], "600 K": [-444, -250, -84, 10], "900 K": [-499, -303, -123, 3]}, "seebeck_coefficient_by_axis_microvolt_per_K": {"a": {"300 K": [-408, -218, -79, -28], "600 K": [-508, -313, -142, -55], "900 K": [-572, -375, -193, -78]}, "b": {"300 K": [-404, -212, -55, -36], "600 K": [-482, -285, -101, null], "900 K": [-532, -335, -151, -93]}, "c": {"300 K": [-413, -225, -98, -38], "600 K": [-529, -335, -162, -70], "900 K": [-598, -401, -217, -101]}}, "conductivity_over_relaxation_time_1e18_per_ohm_m_s": {"300 K": [0.066, 0.66, 6.1, 39], "600 K": [0.062, 0.61, 5.7, 38], "900 K": [0.056, 0.55, 5.2, 36]}, "conductivity_over_relaxation_time_by_axis_1e18_per_ohm_m_s": {"a": {"300 K": [0.13, 1.3, 12, 71], "600 K": [0.12, 1.2, 11, 69], "900 K": [0.11, 1.1, 9.9, 65]}, "b": {"300 K": [0.03, 0.29, 2.4, 6.4], "600 K": [0.024, 0.24, 1.9, 6.6], "900 K": [0.019, 0.18, 1.5, 6.6]}, "c": {"300 K": [0.041, 0.41, 4.4, 39], "600 K": [0.042, 0.42, 4.4, 37], "900 K": [0.042, 0.42, 4.2, 36]}}, "undoped_seebeck_coefficient_microvolt_per_K": {"600 K": -380, "900 K": -321}, "undoped_seebeck_coefficient_with_scattering_by_density_of_states_microvolt_per_K": {"600 K": -686, "900 K": -550}, "undoped_seebeck_coefficient_by_axis_microvolt_per_K": {"a": {"600 K": -424, "900 K": -356}, "b": {"600 K": -114, "900 K": -60}, "c": {"600 K": -443, "900 K": -377}}, "undoped_conductivity_over_relaxation_time_1e18_per_ohm_m_s": {"600 K": 5e-06, "900 K": 0.00088}, "undoped_conductivity_over_relaxation_time_by_axis_1e18_per_ohm_m_s": {"a": {"600 K": 9.4e-06, "900 K": 0.0016}, "b": {"600 K": 2.3e-06, "900 K": 0.00036}, "c": {"600 K": 3.3e-06, "900 K": 0.00065}}, "undoped_carriers_of_each_sign_per_cm3": {"600 K": 52000000000000.0, "900 K": 1.1e+16}, "fermi_level_above_the_conduction_band_bottom_eV": {"300 K": [-0.06, 0.01, 0.14, 0.45], "600 K": [-0.17, -0.05, 0.11, 0.44], "900 K": [-0.32, -0.13, 0.07, 0.41]}, "conductivity_mass_in_electron_masses": {"300 K": [0.42, 0.43, 0.46, 0.73], "600 K": [0.46, 0.46, 0.49, 0.75], "900 K": [0.5, 0.51, 0.54, 0.79]}, "seebeck_mass_in_electron_masses": {"300 K": [0.52, 0.52, 0.6, 1.1], "600 K": [0.57, 0.57, 0.61, 1.0], "900 K": [0.62, 0.63, 0.66, 1.0]}, "highest_power_factor_over_relaxation_time_1e10_W_per_m_K2_s": {"300 K": 4.0, "600 K": 14, "900 K": 27}, "doping_at_that_power_factor_per_cm3": {"300 K": 7e+19, "600 K": 1e+21, "900 K": 1e+21}, "seebeck_coefficient_at_that_power_factor_microvolt_per_K": {"300 K": -98, "600 K": -61, "900 K": -86}, "with_a_coefficient_of_at_least_100_microvolt_per_K": {"highest_power_factor_over_relaxation_time_1e10_W_per_m_K2_s": {"300 K": 4.0, "600 K": 12, "900 K": 25}, "doping_at_that_power_factor_per_cm3": {"300 K": 6e+19, "600 K": 1e+20, "900 K": 6e+20}, "seebeck_coefficient_at_that_power_factor_microvolt_per_K": {"300 K": -102, "600 K": -133, "900 K": -101}}, "gap_of_these_bands_eV": 1.4}, "structure": {"cell": {"a": 4.58, "b": 17.3, "c": 8.138}, "sites": [["Ba", "4a", 0, 0.0422, 0], ["Ba", "4a", 0, 0.2037, 0.3275], ["Mg", "4a", 0, 0.4072, 0.1411], ["As", "4a", 0, 0.168, 0.7135], ["As", "4a", 0, 0.4437, 0.8031]], "relaxed_in": "r²SCAN+rVV10", "starting_structure": "a calculated one from the Open Quantum Materials Database"}, "ground_state": {"method": "r²SCAN+rVV10", "program": "dft", "energy_above_hull_meV_per_atom": 0, "magnetic_order": "none"}, "notes_on_the_results": {"notes": ["The bands are r²SCAN's, corrected by a fit to HSE06's own levels at 38 k-points. Near the edges the fit misses a point that is left out of it by about 4 meV, on average.", "The bands have a gap of 1.40 eV, against a gap of 1.16 eV in r²SCAN with spin–orbit coupling.", "Within 0.3 eV of their bottom, the conduction bands have minima at the zone-boundary point k = (0, 1, 0) (one valley) and at Γ (one valley, 0.11 eV higher). Here k is in the reciprocal axes of the conventional cell. Valleys with a barrier of under 15 meV between them count as one. Where two bands cross, the interpolation can make the crossing look like a valley.", "The sums count the calculated bands' states within 1.2 eV of the band edges, with BoltzTraP2's limit on the Fermi function's argument (fd._FD_XMAX) set to 60. For the second set, our script finds the mean squared velocity at each energy in bins of 0.005 meV, on up to eight randomly shifted k-meshes.", "BoltzTraP2 interpolated the bands from 327 k-points that symmetry leaves distinct, and misses further points near the edges by about 1 meV. The crystal's lattice planes lie up to 8.7 Å apart, so each k-point near a band edge was put on a line of 16 across the zone, at right angles to those planes. As a check, the sums were repeated with lines of half as many, and with a Fourier series that is smoother from one line to the next, each time with other random shifts. That changes the given tables of Seebeck coefficients and conductivities by 5% or less, with a coefficient's size taken as at least 86 μV/K and at most 500. Any that it changes by over 5%, or doesn't give, is null, as is an axis's coefficient wherever its conductivity is. So is any mass or power factor that rests on one, or itself changes by over 10%, or whose best doping isn't settled.", "The undoped values hang on the gap, and the coefficient above all on the assumption that electrons and holes have the same relaxation time. At 600 and 900 K they hold only for a perfect crystal, since a real one's defects can outnumber so few carriers. At 300 K so few carriers cross the gap that they aren't given.", "The highest power factor is sought among the dopings of 10¹⁷ to 10²¹ per cm³ that give the coefficient the carriers' own sign, and leave the Fermi level within 0.5 eV of the gap. At 600 and 900 K it is still rising at one of those limits. At 300, 600 and 900 K its coefficient is under 100 μV/K in size, so the carriers' own conduction of heat would leave a poor thermoelectric."]}, "run_times": {"this_property": ["r²SCAN single point, 2 runs (10 atoms): 12 s (36 k-points) and 25 s (144 k-points) on 4 vCPUs (AMD EPYC).", "r²SCAN single point with band energies, 2 runs (10 atoms, 36 k-points): 18 s (bands at 17 k-points) and 36 s (bands at 62 k-points) on 4 vCPUs (AMD EPYC).", "r²SCAN+SOC single point with band energies, 4 runs (10 atoms, 36 k-points): from 10 s (bands at 6 k-points) to 38 s (bands at 67 k-points) on 16 vCPUs, summing to 1.9 min.", "Gaussian-process model of a hybrid's correction to the bands, 3 runs: 2 s each on 4 vCPUs (AMD EPYC), summing to 6 s.", "HSE06+SOC single point with band energies, 2 runs (10 atoms, 10 k-points, light settings): 2.4 min (bands at 14 k-points) and 3.7 min (bands at 18 k-points) on 16 vCPUs.", "r²SCAN+SOC single point with band energies, 2 runs (10 atoms, 36 k-points, bands at 96 k-points): 92 s to 1.9 min each on 16 vCPUs (Intel Xeon).", "BoltzTraP2, band interpolation and Boltzmann transport, 3 runs (10 atoms, 22 bands): from 41 s (327 irreducible k-points) to 46 s (218 irreducible k-points) on 4 vCPUs (AMD EPYC), summing to 2.2 min.", "BoltzTraP2, band interpolation and search for valleys (10 atoms, 22 bands, 141 irreducible k-points): 5 s on 4 vCPUs (AMD EPYC).", "Together these used 3.3 vCPU-hours."]}}